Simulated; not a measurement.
{"what": "The passage of one Ca atom through monolayer h-BN with no defect.", "series": ["Metals through monolayer h-BN with no defect (the metal changes)", "Ca through openings in monolayer h-BN (the opening changes)", "Ca through sheets with no defect (the sheet changes)"], "method": "Plane-wave PAW DFT in our DFT code, with a smooth cutoff about 510 eV, Gaussian smearing of 0.01 eV, a dipole correction and a search for lower electronic states at each minimum and top. Structures, and every value that names no other method, are from r²SCAN+rVV10 on Γ alone, at its own lattice constant. The values of HSE06+rVV10, rev-vdW-DF2, RPBE are single points at those structures, and not their own minima or saddles. HSE06's rVV10 has our DFT code's own fitted damping. RPBE has no dispersion. The periodic cell is neutral, with one guest, and the sheet free-standing, with no substrate, metal film or field. Energies are static, with no zero-point or thermal terms, and with collinear spin and no spin–orbit coupling.", "search": "The learned potential PET-MAD-S 1.6 proposed the structures: it dropped the atom on up to ten spots of each face (or of one, where they're alike) and put it at 16 random places in the sheet, all within 2.3 Å of the cell's middle, and relaxed 9 ways through, of which 3 had their minima relaxed in DFT. The minima and tops given here were then relaxed in r²SCAN+rVV10, with every atom free and the cell fixed, the tops by a climbing elastic band. The atom was also dropped on any of the usual sites that those lacked in r²SCAN+rVV10 itself. The path is the lowest over all those hops, which may be joined through copies by symmetry. Hops that looked far lower than the highest weren't climbed. No path was tried on which the atom stays behind in place of one of the sheet's, so a lower route may exist.", "lab_check": "The barriers are unchecked, as we found no measured one for a metal's passage through a known opening. Against related measurements, mostly on supported sheets or bulk crystals, r²SCAN+rVV10 missed two of our marks. Taking a top under the free atom's energy plus 0.3 eV as passable, it gave 4 of 5 reported outcomes (3 of them inferred with DFT's help), but not the only one that was blocked, Au at bilayer silica. For K on graphene it gave a binding 46% (0.46 eV) stronger, and a height just over 7% lower, than those on graphite, against marks of 25% and 7%. It met our marks on 6 bond lengths in graphene's holes (1.2% off on average; 4 are EXAFS fits of N-doped carbon powders) and on adatoms' sites and magnetism (5 of 6 right, but not Co's site).", "known_errors": "The search can miss a lower path or minimum. A second one, with other random starts and twice the effort, moved 5 of 58 random cases' barriers by over 0.1 eV: one down by 0.4 eV (53%), and four up by 8 to 14%. Another learned potential led DFT to a barrier over 0.1 eV lower in 2 of 27 (by 4 to 5%), and to such a deeper minimum in 1 of 28 (by 7% of its binding). Cells about twice as large moved 10 barriers by 0.05 eV on average (1.5% of their mean, but 45% of the smallest), and their binding energies by up to 7%, though the cases that depend most on the k-mesh weren't among them. In 4 cases VASP, on the same structures, differed by up to 0.02 eV in the barrier (at most 8%) and up to 0.13 eV in the binding energy (29% of that one).", "definitions": "A minimum counts if the guest has pulled none of the sheet's atoms from its place, or else only where no other was found. A landing is the lowest such one that an atom dropped from that side relaxed into, which can lie within the sheet, or at which the proposed paths stopped at over 0.5 Å from the middle on that side, if the way from there has the same top. A barrier is the path's top over that landing, so it leaves out the energy to get away again afterwards. The binding energy is the free atom's and the empty sheet's, less that of the deepest minimum that counts, which needn't lie on the path. A height is over the sheet's middle plane, as that lies about the atom. The solid metal is fcc Ca.", "empty_sheet": {"cell": "B36N36", "unstrained_lattice_constant_A": 2.499, "faces_are_alike": true, "widest_straight_channel_radius_to_the_nuclei_A": 1.44, "buckling_A": 0.01, "cell_moment_muB": {"r²SCAN+rVV10": 0.0, "HSE06+rVV10": 0.0, "rev-vdW-DF2": 0.0, "RPBE": 0.0}, "highest_filled_and_lowest_empty_level_from_the_upper_vacuum_eV": {"r²SCAN+rVV10": [-6.04, -0.84], "HSE06+rVV10": [-6.58, -1.03]}}, "free_atom_moment_muB": {"r²SCAN+rVV10": 0.0, "HSE06+rVV10": 0.0, "rev-vdW-DF2": 0.0, "RPBE": 0.0}, "energies": {"barrier_from_above_eV": {"r²SCAN+rVV10": 7.73, "HSE06+rVV10": 8.33, "rev-vdW-DF2": 7.7, "RPBE": 7.58}, "binding_energy_eV": {"r²SCAN+rVV10": 0.19, "HSE06+rVV10": 0.22, "rev-vdW-DF2": 0.21, "RPBE": -0.1}, "top_over_the_free_atom_eV": {"r²SCAN+rVV10": 7.54, "HSE06+rVV10": 8.11, "rev-vdW-DF2": 7.5, "RPBE": 7.68}, "deepest_minimum_over_the_solid_metal_eV": {"r²SCAN+rVV10": 2.04}, "top_over_the_solid_metal_eV": {"r²SCAN+rVV10": 9.77}}, "agreement": {"barrier_from_above": "The 4 functionals span 0.75 eV (10% of r²SCAN+rVV10's value), and agree on the sign.", "binding_energy": "The 4 functionals span 0.32 eV (168% of r²SCAN+rVV10's value), and differ in sign.", "top_over_the_free_atom": "The 4 functionals span 0.61 eV (8% of r²SCAN+rVV10's value), and agree on the sign."}, "rates": {"about": "log₁₀ of the passages a second of an atom at the upper landing, by Arrhenius's law with an assumed, and not calculated, attempt frequency of 10¹³ per second. It leaves out getting away on the far side, and the atom's leaving by easier ways.", "at_100_C": {"r²SCAN+rVV10": -91.4, "HSE06+rVV10": -99.5, "rev-vdW-DF2": -91.0, "RPBE": -89.4, "spread_in_decades": 10.1}, "at_400_C": {"r²SCAN+rVV10": -44.9, "HSE06+rVV10": -49.4, "rev-vdW-DF2": -44.6, "RPBE": -43.8, "spread_in_decades": 5.6}}, "landing_from_above": {"height_A": 3.52, "nearest_neighbours_A": {"N": [3.52], "B": [3.8, 3.81, 3.82]}, "guest_hirshfeld_moment_muB": 0.0, "guest_bader_charge_e": 0.14, "largest_move_of_a_sheet_atom_A": 0.03, "cell_moment_muB": {"r²SCAN+rVV10": 0.0, "HSE06+rVV10": 0.0, "rev-vdW-DF2": 0.0, "RPBE": 0.0}, "highest_filled_and_lowest_empty_level_from_the_upper_vacuum_eV": {"r²SCAN+rVV10": [-3.71, -1.71], "HSE06+rVV10": [-3.86, -1.43]}}, "top_of_the_path": {"height_A": 0.1, "nearest_neighbours_A": {"N": [2.04, 2.07, 2.18], "B": [2.55, 2.59, 2.66, 2.68, 2.71, 2.73]}, "guest_hirshfeld_moment_muB": 0.0, "guest_bader_charge_e": 1.46, "sheet_bonds_opened": ["B–N from 1.44 to 3.75 Å", "B–N from 1.44 to 4.63 Å"], "largest_move_of_a_sheet_atom_A": 3.23, "cell_moment_muB": {"r²SCAN+rVV10": 0.0, "HSE06+rVV10": 0.0, "rev-vdW-DF2": 0.0, "RPBE": 0.0}, "highest_filled_and_lowest_empty_level_from_the_upper_vacuum_eV": {"r²SCAN+rVV10": [-5.54, -2.49], "HSE06+rVV10": [-6.24, -2.22]}, "energy_of_bending_the_sheet_alone_eV": 13.72}, "path": {"about": "From above to below, in r²SCAN+rVV10. Energies count from the landing from above, and the images' include the smearing's entropy.", "steps": [{"minimum_eV": 0.0, "height_A": 3.52, "nearest_neighbours_A": {"N": [3.52], "B": [3.8, 3.81, 3.82]}}, {"hop": "climbed", "top_eV": 7.73, "images_height_A": [3.52, 3.2, 1.92, 0.1, -1.68, -2.31, -3.54, -3.51, -3.53], "images_eV": [0.0, 0.04, 3.93, 7.73, 4.57, 1.42, 0.0, 0.0, 0.0], "images_cell_moment_muB": [0, 0, 0, 0, 0, 0, 0, 0, 0]}, {"minimum_eV": 0.0, "height_A": -3.52, "nearest_neighbours_A": {"N": [3.52], "B": [3.8, 3.81, 3.82]}}], "higher_paths_tops_eV": [7.77, 8.07]}, "structures": {"about": "Cartesian positions in Å, from r²SCAN+rVV10, of the guest and of 24 of the sheet's atoms about its way.", "cell": [[14.996, 0.0, 0.0], [-7.498, 12.987, 0.0], [0.0, 0.0, 14.0]], "empty": ["B 0.00 1.44 0.00", "N 1.25 0.72 0.00", "B -1.25 3.61 0.00", "N 0.00 2.89 0.00", "B 2.50 -2.89 0.00", "B 1.25 -0.72 0.00", "N 2.50 -1.44 0.00", "B 2.50 1.44 0.00", "N 3.75 0.72 0.00", "B 1.25 3.61 0.00", "N 2.50 2.89 0.00", "B 3.75 -0.72 0.00", "N -3.75 0.72 0.00", "B -2.50 -2.89 0.00", "N -1.25 -3.61 0.00", "B -3.75 -0.72 0.00", "N -2.50 -1.44 0.00", "B -2.50 1.44 0.00", "N -1.25 0.72 0.00", "N -2.50 2.89 0.00", "B 0.00 -2.89 0.00", "N 1.25 -3.61 0.00", "B -1.25 -0.72 0.00", "N 0.00 -1.44 0.00"], "landing_from_above": ["Ca -1.22 0.72 3.50", "B 0.00 1.45 -0.02", "N 1.25 0.72 -0.02", "B -1.25 3.61 -0.01", "N 0.00 2.89 -0.02", "B 2.50 -2.89 0.00", "B 1.25 -0.72 -0.01", "N 2.50 -1.44 0.00", "B 2.50 1.44 -0.01", "N 3.75 0.72 0.00", "B 1.25 3.61 -0.01", "N 2.50 2.89 0.00", "B 3.75 -0.72 0.00", "N -3.75 0.72 -0.02", "B -2.50 -2.89 -0.01", "N -1.25 -3.61 0.00", "B -3.75 -0.72 -0.01", "N -2.50 -1.44 -0.02", "B -2.50 1.45 -0.02", "N -1.25 0.72 -0.01", "N -2.50 2.89 -0.02", "B 0.00 -2.89 -0.01", "N 1.25 -3.61 0.00", "B -1.25 -0.73 -0.02", "N 0.00 -1.44 -0.02"], "top_of_the_path": ["Ca -0.06 1.34 -0.36", "B 1.33 0.29 -2.71", "N 1.62 0.38 -1.37", "B -1.28 3.72 -0.25", "N -0.15 3.28 -0.98", "B 2.50 -2.90 0.15", "B 1.31 -0.86 -0.45", "N 2.53 -1.48 -0.10", "B 2.63 1.42 -0.83", "N 3.78 0.72 -0.35", "B 1.14 3.75 -0.71", "N 2.43 2.86 -0.71", "B 3.77 -0.73 -0.14", "N -3.82 0.73 0.36", "B -2.53 -2.88 0.14", "N -1.26 -3.57 0.11", "B -3.80 -0.71 0.32", "N -2.55 -1.46 0.27", "B -2.55 1.42 0.55", "N -1.45 0.61 0.98", "N -2.46 2.87 0.17", "B -0.02 -2.83 0.08", "N 1.23 -3.58 0.14", "B -1.35 -0.69 0.47", "N 0.00 -1.34 -0.02"]}, "run_times": ["relaxation with r²SCAN+rVV10 in our DFT code (2 atoms): 4 s on 8 vCPUs (AMD EPYC).", "starting structures, relaxed by the learned potential PET-MAD-S 1.6 (72 atoms): 69 s on 4 vCPUs (AMD EPYC).", "r²SCAN+rVV10 relaxations in our DFT code, with searches for lower electronic states, 8 runs (72 to 73 atoms): 25 to 220 s each on 16 vCPUs (AMD EPYC).", "a search for resting places and paths, by the learned potential PET-MAD-S 1.6 (73 atoms): 1,055 s on 8 vCPUs (AMD EPYC).", "r²SCAN+rVV10 climbing elastic band in our DFT code, with a search for lower electronic states at its top, 4 runs (73 atoms): 503 to 1,635 s each on 16 vCPUs (AMD EPYC, Intel Xeon).", "single points in our DFT code, with searches for lower electronic states, by r²SCAN+rVV10, rev-vdW-DF2, RPBE, 4 runs (1 to 73 atoms): 54 to 114 s each on 16 vCPUs (AMD EPYC, Intel Xeon).", "HSE06+rVV10 single point in our DFT code, started from r²SCAN+rVV10's, with searches for lower electronic states, 4 runs (1 to 73 atoms): 16 to 23 s each on one H200.", "single points in our DFT code, with searches for lower electronic states, by r²SCAN+rVV10 (72 atoms): 117 s on 16 vCPUs (AMD EPYC).", "r²SCAN+rVV10 relaxation of the solid metal in our DFT code (1 atoms): 44 s on 8 vCPUs (AMD EPYC)."]}